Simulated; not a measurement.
{"formula": "Sc3VPt12", "space_group": "P4/mmm", "property": "orbital make-up of the electronic states", "method": {"name": "r²SCAN, with Löwdin's projections of the states", "program": "our DFT code", "known_error": "In our tests on 61 crystals, our DFT code and VASP agreed within 0.05 eV on a centre and 1 point on a share nine times in ten, but another choice of orbitals often changes a share by 10 to 60% of itself, and typically moves a centre by 0.1 eV, or by 0.3 for an early metal's d and 0.7 for a metal's p."}, "notes": ["Our DFT code projects the states on free atoms' orbitals, made orthogonal by Löwdin's method, and our own script averages over energy, so counts and shares are approximate.", "A shell's centre is the mean energy of the middle 80% of its filled states, over all its element's atoms, and its marks are the means around their 10% and 90% points. Its count includes its share of the bonds, so a formally empty shell has one too.", "Energies are from the Fermi level, and states are counted down to −12 eV, or −17 for Sc 3d and V 3d. A shell may have gaps between its marks, so its centre is a mean and needn't be a level. Weight in a distant band can pull a mark far out, and the centre too.", "Densities of states are of both spins, and are converged to about 5%, except beside narrow peaks and in dips. Those at the Fermi level are averaged over about 0.1 eV, so beside a steep edge they take in its tail.", "The rest of the states lies in shells that aren't named, such as most elements' outer s, or in no orbital, as between the atoms. Most metals' empty p shells aren't projected on, so their neighbours' counts and shares take in part of that weight.", "The d shell of Sc is wide enough to take in part of the neighbours' states, so its weight in the filled states and at the Fermi level can be too high.", "These states are calculated without spin–orbit coupling, which would split Pt 5d.", "The remaining notes are on the crystal's structure and ground state.", "r²SCAN can give a metal moments that are too large, or that the real one lacks, and can choose the wrong order."], "caution": "The crystal's structure or ground state is in some doubt; see the notes after the results.", "values": {"filled_shells": {"Sc 3d": {"electrons_per_atom": 1.9, "centre_eV": -3.19, "lower_mark_eV": -5.9, "upper_mark_eV": -0.7}, "V 3d": {"electrons_per_atom": 3.7, "centre_eV": -2.29, "lower_mark_eV": -5.7, "upper_mark_eV": -0.3}, "Pt 5d": {"electrons_per_atom": 8.9, "centre_eV": -3.53, "lower_mark_eV": -5.8, "upper_mark_eV": -1.2}}, "states_at_the_fermi_level_per_eV_per_atom": 0.67, "mean_states_per_eV_per_atom_in_ranges_from_the_fermi_level": {"−1.5 to 0 eV": 0.79, "−0.3 to 0 eV": 0.8, "0 to 0.3 eV": 0.48, "0 to 1.5 eV": 0.4}, "shares_at_the_fermi_level_percent": {"Pt 5d": 77, "V 3d": 10, "Sc 3d": 4, "the rest": 9}, "states_at_the_fermi_level_per_eV_per_atom_of_its_element": {"Sc 3d": 0.14, "V 3d": 1.06, "Pt 5d": 0.69}}, "structure": {"cell": {"a": 3.952, "c": 15.874}, "sites": [["Sc", "1a", 0, 0, 0], ["Sc", "2g", 0, 0, 0.2507], ["V", "1b", 0, 0, 0.5], ["Pt", "1c", 0.5, 0.5, 0], ["Pt", "1d", 0.5, 0.5, 0.5], ["Pt", "2h", 0.5, 0.5, 0.2535], ["Pt", "4i", 0, 0.5, 0.1265], ["Pt", "4i", 0, 0.5, 0.3805]], "relaxed_in": "r²SCAN", "starting_structure": "a calculated one from the Alexandria database"}, "ground_state": {"method": "r²SCAN", "program": "our DFT code", "energy_above_hull_meV_per_atom": 0, "magnetic_order": "antiferromagnetic", "kind_of_order_is_decided_in_this_method": false}, "notes_on_the_results": {"notes": ["Within 1.5 eV of the Fermi level the density of states, per eV and atom and averaged over about 0.1 eV, is highest (0.89) at the lower end of that range. Within 1.5 eV of the Fermi level it is lowest (0.20) at +1.00 eV.", "The remaining notes are on the crystal's structure and ground state.", "The magnetic order is undecided, since the lowest states are too close to rank with confidence."]}, "run_times": {"this_property": ["Our DFT code, r²SCAN single point with density of states (32 atoms, 243 k-points, 867-point k-mesh for the density of states, spin-polarised): 3.0 min on 16 vCPUs (AMD EPYC)."]}}